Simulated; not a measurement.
{"formula": "Li3CeNp2Se6", "space_group": "C2/m", "property": "magnetic ground state among collinear orders", "method": {"name": "r²SCAN", "program": "dft", "known_error": "On compounds of Ce, Yb and the actinides in our tests, it told rightly whether a magnet has a net moment or is an antiferromagnet in 29 of 41, and gave moments to 30 of 43 that have no magnetic order."}, "notes": ["The moments are spins alone, and a site's is that within a sphere whose radius is about 0.4 of its atom's shortest bond.", "A label such as Se1 counts that element's sites, in the structure's order.", "The values with spin–orbit coupling rest on a further run, with no atom moved and the spins started along c. All the others leave it out. A small change in Ce's spin doesn't show that the coupling matters little.", "r²SCAN leaves the 4f electron of trivalent Ce at the Fermi level, which can make an insulator a metal. A partly filled 4f shell has several states in r²SCAN, and a calculation can end in one that is up to 0.1 eV per atom above the lowest.", "A partly filled 5f shell has several states in r²SCAN, and a calculation can end in one that is up to 0.1 eV per atom above the lowest, with another gap and another ranking of the magnetic orders.", "The moments on neptunium are the spins alone, without the orbital moment, which opposes the spin and is usually as large or larger. The real moments on neptunium, and their order, may be quite different, or they may vanish.", "r²SCAN puts the filled 5f levels of neptunium too high and the empty ones too low, so the real gap may be much wider than r²SCAN's.", "With spin–orbit coupling a gap in r²SCAN is usually too narrow, so it needn't be nearer the real one than the gap without.", "The moment on Ce is the spin alone, without the orbital moment, which opposes the spin and is usually larger."], "caution": "Some of these results are doubtful; see the notes after them.", "structure": {"cell": {"a": 7.278, "b": 12.648, "c": 6.948, "beta": 110.4}, "sites": [["Li", "2a", 0, 0, 0], ["Li", "4g", 0, 0.3307, 0], ["Ce", "2d", 0, 0.5, 0.5], ["Np", "4h", 0, 0.1663, 0.5], ["Se", "4i", 0.249, 0, 0.758], ["Se", "8j", 0.2463, 0.1684, 0.2431]], "relaxed_in": "r²SCAN", "starting_structure": "a calculated one from the Alexandria database"}, "values": {"magnetic_order": "ferromagnetic", "kind_of_order_is_decided_in_this_method": false, "net_moment_μB_per_formula_unit": 9.0, "magnetisation_T": 0.35, "site_moments_μB": {"Ce": 1.05, "Np": 3.73, "Se1": -0.04, "Se2": -0.03}, "with_spin_orbit": {"sizes_of_spin_moments_μB": {"Ce": 1.05, "Np": 3.59}, "net_spin_moment_μB_per_formula_unit": 8.75}, "without_it_on_the_same_k_points": {"sizes_of_spin_moments_μB": {"Ce": 1.05, "Np": 3.73}, "net_spin_moment_μB_per_formula_unit": 9.0}, "list_of_orders": [{"order": "spins opposed in 1/3 of the Np–Np pairs at 4.21 Å, all at 6.95 Å and all of the Ce–Ce pairs at 6.95 Å", "energy_meV_per_magnetic_atom": -35}, {"order": "spins opposed in 2/3 of the Np–Np pairs at 4.21 Å, 1/4 at 6.95 Å and none of the Ce–Ce pairs at 6.95 Å", "energy_meV_per_magnetic_atom": -32}, {"order": "spins opposed in none of the Np–Np pairs at 4.21 Å, all at 6.95 Å and all of the Ce–Ce pairs at 6.95 Å", "energy_meV_per_magnetic_atom": -32}, {"order": "spins opposed in all of the Np–Np pairs at 4.21 Å, half at 6.95 Å and all of the Ce–Ce pairs at 6.95 Å", "energy_meV_per_magnetic_atom": -11.5}, {"order": "parallel spins", "energy_meV_per_magnetic_atom": 0}, {"order": "Ce opposed to Np", "energy_meV_per_magnetic_atom": 97}]}, "ground_state": {"method": "r²SCAN", "program": "dft", "energy_above_hull_meV_per_atom": 6}, "notes_on_the_results": {"notes": ["By their coarse meshes of k-points, the list's energies can be several meV off.", "The magnetic order is undecided, since the states that were compared may fill their orbitals differently. The values are for the one that ends lowest.", "This is the lowest state found from 15 collinear starts. The list's distances and energies, per Ce or Np atom, are from rougher runs with fewer k-points, on the structure relaxed from parallel spins. With the full k-points, and relaxed only where that promised a gain, the best other state lies 6.1 meV per Ce or Np atom higher. The list leaves out further states, from −32 up.", "The rougher runs and the final ones disagree by far more than their k-points explain, so they probably reached different fillings of the orbitals. So the differences from parallel spins in the list aren't couplings of the spins, and the order is in doubt."]}}